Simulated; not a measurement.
{"material": "amorphous SiO₂/largely crystalline HfO₂ with an oxide layer of 50% Li and 50% Nb", "family": "dipole layers between amorphous silica and largely crystalline hafnia", "design": {"dopant": "Li", "codopant": "Nb", "share": 50}, "added_cations_1e14_per_cm2": {"Li": 3.63, "Nb": 3.63}, "method": "Learned potentials made this structure. NEP89 quenched the two films, and PET-MAD relaxed them, and then, with every mass set to 25 u, melted the middle of the stack at 5000 K, held it at 3200 K for 4.5 ps, cooled it to 1400 K in 9 ps and then to 100 K, and relaxed it. r²SCAN at 500 eV (PAW, Γ point, dipole correction) then relaxed it for up to 12 steps, towards 0.12 eV/Å. Atoms tagged 0 stayed where the potentials put them, and those tagged 2 moved as one body. The undoped stacks' and crystalline oxides' values were calculated beforehand in the DFT code, with the same PAW files. A threshold shift is the vacuum step of a blank, which is the same stack with a layer of HfO₂, less this stack's.", "check_against_measurements": "This method missed its check: for six elements, differences between mean shifts were 0.32 V off, where 0.25 was allowed and predicting no change gives 0.44. That supports a large change's direction, and not its size. The other quantities are unchecked. No measured shift was compared for Li. No measured shift was compared for Nb.", "limits": "There is no silicon channel, gate metal or fixed charge, and the layer was put at the interface by hand. The potentials have no explicit long-range electrostatics. PET-MAD's energies favour large dipoles more than r²SCAN's do, so it probably exaggerates differences between layers. The slab's free faces can set its gap. The melt's height is fixed by an assumed volume for each oxide, which the added thickness mostly repeats.", "note": "This is one small glass. Its step scatters from glass to glass by 0.6 to 1.2 V, depending on the layer, so only the mean of many is a prediction. A state's shares are as the DFT code divides it among the atoms, and another division would give other shares.", "zero_of_the_shifts": "The blank only adds HfO₂ to HfO₂, which should shift nothing, yet its vacuum step lies 0.26 ± 0.05 V from that of the stack with no layer, for an unknown cause. So the zero of these shifts is unsure by about that much, and those from the blank were mostly more negative than the measured ones.", "threshold_shift_of_all_cells_V": {"mean": -0.575, "standard_error": 0.079, "cells": 125, "mean_from_the_stack_with_no_layer": -0.315}, "r2SCAN": {"vacuum_step_hafnia_less_silica_eV": -1.144, "slab_gap_eV": 3.745, "highest_filled_state_shares": {"O": 0.95, "Si": 0.0, "Hf": 0.04, "Nb": 0.01, "Li": 0.0}, "lowest_empty_state_shares": {"O": 0.31, "Si": 0.01, "Hf": 0.05, "Nb": 0.62, "Li": 0.01}, "threshold_shift_V": -0.5, "largest_force_left_eV_per_angstrom": 0.279, "dopants": {"Li": {"effective_coordination_number": 3.02, "oxygen_bond_angstrom": 1.954, "share_of_its_oxygens_on_Si": 0.4, "share_of_its_oxygens_on_Hf": 0.5}, "Nb": {"effective_coordination_number": 4.14, "oxygen_bond_angstrom": 1.894, "share_of_its_oxygens_on_Si": 0.25, "share_of_its_oxygens_on_Hf": 0.5}}, "Si_O_Si_bridges": 43, "oxygens_on_one_Si": 10, "O_O_bonds": 0}, "structure_from_the_learned_potentials": {"cell_angstrom": [10.5, 10.5, 29.0], "elements": "O O O O O O Si Si Si O O O Si O Si Si Si Si O O O O O Si O O O Si O O Si O O O Si O O O Si O O Si O O O O O Si Si O Si O O O O O Si O O Si O Si O Si Si Si O O Si O O O O Hf Hf O Hf Hf O O Hf O O O Hf O O O O O O O Hf O Hf O O O O O Hf Hf O O O Hf Hf Hf O Hf O Hf O O O Hf O Hf O O O O O Hf O O O O O Hf O O Hf O Hf O O O Hf O O Hf Hf O Nb O Nb O O O O O Nb O O Nb Li Li O O Li Li O O", "tags": "11001100000011010001100001110101101101101100000100001011100001010101011112222112122221212122212121222122211211112112121221211112221211111111221211111111111111111111", "positions_angstrom": [[0.776, 6.989, 11.684], [2.855, 5.55, 10.97], [2.245, 6.961, 6.164], [9.739, 0.756, 5.377], [10.071, 0.742, 10.287], [6.088, 10.477, 10.865], [4.377, 3.445, 6.945], [8.325, 4.834, 6.726], [2.793, 5.748, 7.092], [3.972, 4.904, 6.313], [1.731, 2.239, 9.015], [9.006, 8.667, 5.705], [2.621, 0.886, 17.955], [2.816, 9.947, 11.988], [6.05, 4.673, 8.953], [7.052, 0.716, 11.961], [5.438, 9.182, 6.782], [8.047, 7.608, 6.502], [8.058, 1.578, 7.148], [1.554, 1.868, 11.522], [3.656, 7.994, 10.47], [2.16, 9.079, 7.914], [0.265, 2.458, 6.954], [9.608, 6.411, 8.736], [4.755, 3.789, 8.506], [7.229, 4.104, 9.95], [2.556, 6.48, 13.424], [9.778, 10.134, 11.435], [3.973, 8.956, 6.106], [8.619, 4.139, 12.343], [6.451, 1.424, 7.026], [7.658, 2.021, 11.275], [0.864, 4.591, 12.808], [10.213, 9.863, 7.584], [9.677, 7.209, 11.489], [9.895, 3.215, 10.252], [1.187, 9.284, 5.507], [5.344, 5.891, 9.821], [1.847, 0.617, 12.529], [9.506, 5.06, 7.838], [9.298, 6.143, 10.29], [1.742, 5.798, 12.175], [5.422, 9.258, 8.425], [1.712, 4.614, 7.564], [3.032, 2.526, 6.832], [6.487, 8.022, 6.375], [5.645, 2.652, 6.314], [3.801, 6.455, 9.953], [9.346, 2.083, 6.288], [3.34, 6.514, 8.405], [2.411, 8.58, 6.379], [6.914, 4.845, 7.572], [6.461, 0.849, 13.456], [8.411, 7.38, 8.111], [8.348, 10.25, 12.225], [9.579, 8.682, 10.746], [0.572, 2.061, 10.226], [0.404, 7.352, 8.508], [8.251, 6.157, 5.789], [1.647, 2.975, 7.586], [6.047, 0.08, 6.222], [2.882, 9.423, 10.451], [5.942, 1.275, 8.559], [8.363, 3.431, 10.905], [10.173, 9.781, 5.963], [5.327, 0.042, 9.422], [8.738, 3.546, 5.804], [3.743, 0.097, 9.724], [0.667, 8.96, 8.528], [0.117, 9.522, 17.924], [1.298, 9.423, 10.008], [9.045, 9.501, 19.945], [3.903, 1.905, 17.746], [2.064, 4.504, 22.09], [9.061, 4.498, 22.096], [0.312, 0.362, 21.799], [0.318, 7.087, 23.192], [7.335, 8.123, 19.558], [3.528, 10.039, 18.162], [7.316, 5.613, 21.812], [8.964, 0.086, 17.946], [7.316, 0.364, 21.806], [5.567, 5.944, 23.623], [0.297, 3.084, 21.608], [3.814, 1.834, 23.192], [2.351, 6.431, 16.3], [2.062, 0.694, 23.609], [3.846, 4.725, 18.054], [5.561, 3.132, 23.576], [2.022, 9.352, 20.054], [2.073, 8.387, 23.555], [3.832, 8.336, 21.603], [0.309, 1.836, 23.191], [5.762, 6.115, 16.06], [3.822, 7.089, 23.191], [0.278, 4.181, 17.992], [9.068, 8.385, 23.569], [9.074, 6.948, 19.88], [2.068, 5.948, 23.615], [2.056, 3.134, 23.558], [5.568, 9.749, 22.087], [0.332, 8.264, 19.436], [9.064, 0.689, 23.616], [3.817, 0.364, 21.797], [5.572, 8.386, 23.566], [7.319, 2.884, 19.291], [5.584, 0.272, 18.13], [5.567, 4.498, 22.099], [5.719, 10.296, 16.12], [3.962, 3.164, 19.428], [2.081, 4.174, 19.905], [5.662, 5.791, 18.182], [5.559, 0.689, 23.614], [7.967, 2.894, 14.853], [2.315, 6.978, 19.318], [7.312, 1.835, 23.198], [7.289, 4.344, 17.886], [9.063, 9.748, 22.089], [2.286, 0.979, 14.011], [9.071, 5.942, 23.62], [3.822, 3.085, 21.61], [7.298, 8.168, 14.996], [3.82, 5.611, 21.807], [0.526, 0.44, 15.156], [9.192, 1.754, 19.131], [5.631, 4.279, 19.871], [9.522, 5.179, 15.107], [9.055, 3.132, 23.574], [7.31, 3.082, 21.613], [2.066, 9.753, 22.083], [7.491, 6.847, 17.932], [0.314, 5.61, 21.806], [3.805, 8.372, 19.489], [1.869, 1.611, 19.208], [0.321, 2.914, 19.535], [9.026, 4.201, 19.938], [0.047, 2.318, 14.459], [5.619, 1.79, 19.58], [1.884, 5.522, 18.075], [5.552, 9.565, 19.909], [0.312, 8.335, 21.606], [7.32, 7.089, 23.198], [9.062, 5.611, 18.396], [7.322, 8.334, 21.608], [9.777, 3.901, 13.881], [7.155, 1.573, 17.519], [2.485, 7.601, 14.907], [7.28, 9.504, 18.048], [0.185, 6.732, 17.963], [4.215, 8.322, 14.812], [1.7, 0.93, 16.648], [8.832, 7.217, 12.808], [5.751, 8.025, 15.908], [5.398, 2.572, 15.45], [4.828, 7.846, 17.683], [6.813, 1.515, 15.31], [3.676, 1.598, 15.19], [8.654, 6.8, 14.578], [5.583, 6.96, 19.826], [0.331, 10.387, 12.696], [7.828, 8.689, 13.29], [6.696, 4.275, 15.718], [1.211, 8.927, 14.974], [9.175, 0.371, 15.942]]}, "structure_after_r2SCAN": {"cell_angstrom": [10.5, 10.5, 29.0], "elements": "O O O O O O Si Si Si O O O Si O Si Si Si Si O O O O O Si O O O Si O O Si O O O Si O O O Si O O Si O O O O O Si Si O Si O O O O O Si O O Si O Si O Si Si Si O O Si O O O O Hf Hf O Hf Hf O O Hf O O O Hf O O O O O O O Hf O Hf O O O O O Hf Hf O O O Hf Hf Hf O Hf O Hf O O O Hf O Hf O O O O O Hf O O O O O Hf O O Hf O Hf O O O Hf O O Hf Hf O Nb O Nb O O O O O Nb O O Nb Li Li O O Li Li O O", "tags": "11001100000011010001100001110101101101101100000100001011100001010101011112222112122221212122212121222122211211112112121221211112221211111111221211111111111111111111", "positions_angstrom": [[0.852, 7.085, 11.546], [2.842, 5.516, 10.913], [2.245, 6.961, 6.164], [9.739, 0.756, 5.377], [10.092, 0.773, 10.256], [6.115, 10.456, 10.798], [4.377, 3.445, 6.945], [8.325, 4.834, 6.726], [2.793, 5.748, 7.092], [3.972, 4.904, 6.313], [1.731, 2.239, 9.015], [9.006, 8.667, 5.705], [2.58, 1.164, 17.65], [2.771, 9.98, 12.024], [6.05, 4.673, 8.953], [7.088, 0.809, 11.775], [5.438, 9.182, 6.782], [8.047, 7.608, 6.502], [8.058, 1.578, 7.148], [1.553, 1.916, 11.512], [3.642, 7.999, 10.485], [2.16, 9.079, 7.914], [0.265, 2.458, 6.954], [9.608, 6.411, 8.736], [4.755, 3.789, 8.506], [7.256, 4.19, 9.957], [2.75, 6.729, 13.17], [9.768, 10.18, 11.406], [3.973, 8.956, 6.106], [8.731, 4.132, 12.29], [6.451, 1.424, 7.026], [7.758, 2.028, 11.014], [0.87, 4.851, 12.947], [10.213, 9.863, 7.584], [9.749, 7.23, 11.441], [9.953, 3.276, 10.17], [1.187, 9.284, 5.507], [5.339, 5.898, 9.814], [1.811, 0.684, 12.542], [9.506, 5.06, 7.838], [9.313, 6.151, 10.284], [1.786, 5.904, 12.138], [5.422, 9.258, 8.425], [1.712, 4.614, 7.564], [3.032, 2.526, 6.832], [6.487, 8.022, 6.375], [5.645, 2.652, 6.314], [3.795, 6.456, 9.949], [9.346, 2.083, 6.288], [3.34, 6.514, 8.405], [2.411, 8.58, 6.379], [6.914, 4.845, 7.572], [6.407, 1.199, 13.16], [8.411, 7.38, 8.111], [8.319, 10.309, 12.156], [9.556, 8.716, 10.737], [0.583, 2.092, 10.209], [0.404, 7.352, 8.508], [8.251, 6.157, 5.789], [1.647, 2.975, 7.586], [6.047, 0.08, 6.222], [2.863, 9.428, 10.485], [5.942, 1.275, 8.559], [8.435, 3.487, 10.842], [10.173, 9.781, 5.963], [5.303, 0.043, 9.4], [8.738, 3.546, 5.804], [3.729, 0.097, 9.748], [0.667, 8.96, 8.528], [-0.032, 9.77, 17.159], [1.292, 9.435, 10.006], [9.013, 9.79, 19.327], [3.841, 2.148, 17.199], [2.051, 4.825, 21.502], [9.048, 4.819, 21.508], [0.299, 0.684, 21.211], [0.304, 7.409, 22.604], [7.337, 8.324, 18.98], [3.494, 10.301, 17.616], [7.302, 5.934, 21.224], [8.804, 0.367, 17.47], [7.302, 0.685, 21.218], [5.554, 6.265, 23.035], [0.284, 3.406, 21.02], [3.8, 2.156, 22.603], [2.583, 6.7, 15.901], [2.049, 1.016, 23.021], [3.84, 4.954, 17.529], [5.548, 3.453, 22.988], [1.946, 9.701, 19.42], [2.059, 8.709, 22.967], [3.818, 8.658, 21.015], [0.296, 2.157, 22.603], [5.781, 6.358, 15.522], [3.809, 7.411, 22.603], [0.352, 4.414, 17.409], [9.055, 8.706, 22.981], [9.077, 7.23, 19.126], [2.055, 6.269, 23.027], [2.043, 3.455, 22.97], [5.555, 10.07, 21.499], [0.29, 8.531, 18.781], [9.051, 1.011, 23.028], [3.804, 0.685, 21.209], [5.559, 8.707, 22.978], [7.318, 3.199, 18.805], [5.508, 0.588, 17.672], [5.554, 4.82, 21.511], [5.703, 10.753, 15.673], [3.912, 3.424, 18.902], [2.05, 4.53, 19.362], [5.629, 5.989, 17.688], [5.546, 1.01, 23.026], [7.974, 3.234, 14.624], [2.24, 7.286, 18.832], [7.298, 2.157, 22.61], [7.24, 4.6, 17.364], [9.05, 10.07, 21.501], [2.195, 1.122, 14.02], [9.057, 6.263, 23.032], [3.808, 3.406, 21.022], [7.541, 8.484, 14.718], [3.806, 5.933, 21.218], [0.449, 0.464, 15.135], [9.217, 2.02, 18.641], [5.621, 4.562, 19.342], [9.342, 5.426, 15.368], [9.042, 3.454, 22.986], [7.296, 3.404, 21.025], [2.053, 10.075, 21.495], [7.415, 7.134, 17.263], [0.301, 5.931, 21.218], [3.76, 8.637, 18.934], [2.118, 1.988, 19.0], [0.329, 3.189, 18.968], [9.063, 4.509, 19.294], [0.022, 2.592, 14.453], [5.561, 2.095, 19.088], [1.898, 5.802, 17.576], [5.512, 9.844, 19.356], [0.298, 8.656, 21.018], [7.307, 7.411, 22.61], [9.087, 5.806, 17.539], [7.308, 8.655, 21.02], [9.7, 4.116, 13.99], [7.159, 1.83, 17.157], [2.793, 7.924, 14.583], [7.152, 9.679, 17.428], [0.232, 7.009, 17.32], [4.532, 8.622, 14.468], [1.371, 1.374, 16.626], [8.934, 7.164, 12.775], [6.027, 8.22, 15.64], [5.404, 2.979, 15.087], [4.742, 8.03, 17.216], [6.748, 1.815, 14.968], [3.636, 2.108, 15.036], [8.964, 7.176, 14.589], [5.628, 7.196, 19.307], [0.288, 10.465, 12.679], [7.746, 8.576, 12.894], [6.58, 4.6, 15.11], [1.398, 9.113, 14.794], [8.974, 0.656, 15.475]]}, "run_times": ["melt and quench of 2 cells with the learned potential PET-MAD, 64 runs (164 atoms): 2,127 to 5,883 s each on 4 vCPUs (AMD EPYC, Intel Xeon).", "r²SCAN relaxation, 125 runs (164 atoms): 100 to 627 s each on 16 vCPUs (AMD EPYC, Intel Xeon).", "HSE06 single point, 4 runs (164 atoms): 667 to 823 s each on 16 vCPUs (AMD EPYC, Intel Xeon)."]}